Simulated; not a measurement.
{"formula": "BaCo2S3", "space_group": "Cmcm", "property": "relaxed structure and formation energy", "method": {"name": "r²SCAN", "program": "dft", "known_error": "On compounds other than oxides and halides in our tests, it missed measured formation enthalpies by 0.06 eV per atom and volumes by 1.6% on average. Its competing phases and elements may have used any of our builds. Put on one zero, their energies agreed within 0.13 meV per atom in nine of ten, but about one magnetic run in fifty ended in another state."}, "notes": ["A learned potential took the relaxation's first steps, and DFT finished it. No distortion of lower symmetry was looked for, except any that an order of spins or orbitals brings, so the crystal may be unstable against one.", "The hull is built from a list of measured and predicted phases of these elements, in the same method. Most of those were relaxed by a learned potential and then loosely by DFT, which in a few left the potential's cell as it was.", "In our tests the cohesive energies of 22 transition metals missed by 0.4 eV per atom on average, and a compound carries its elements' errors in proportion.", "A label such as S1 counts that element's sites, in the structure's order.", "The formation energy is relative to bcc Ba, ferromagnetic fcc Co (lower in r²SCAN than its usual form) and orthorhombic S₈.", "Our list of phases has no other structure of this formula, so none was compared.", "Its gap is called direct or indirect in the zone of the magnetic cell, which is twice as large as the crystal's primitive cell and folds its bands.", "r²SCAN's large moments can open a gap in a chalcogenide or pnictide of Fe, Co or Ni that is really a metal, as FeSe is, though a real gap may also be over twice as wide.", "r²SCAN can choose the wrong magnetic order, or give one to a crystal that really has none."], "caution": "Some of these results are doubtful; see the notes after them.", "values": {"formation_energy_eV_per_atom": -1.094, "energy_above_hull_meV_per_atom": 55, "cohesive_energy_eV_per_atom": 4.49, "band_gap_eV": 0.28, "gap_is_direct": false, "least_direct_gap_eV": 0.66, "density_g_per_cm3": 4.4, "volume_Å3_per_atom": 22.11, "magnetic_order": "antiferromagnetic", "kind_of_order_is_decided_in_this_method": false, "net_moment_μB_per_formula_unit": 0.0, "dimensions_of_bonding": 3, "is_polar": false, "nearest_neighbours_Å": {"Co–S": 2.23, "Ba–S": 3.35}, "neighbours": {"Ba": "10 S at 3.35 to 3.87 Å [2 more S at 4.53 Å]", "Co": "4 S (2 at 2.23 and 2 at 2.30 Å) and 3 Co (2 at 2.70 and 1 at 2.83 Å) [CoS₄ tetrahedron, angles 104 to 116°]", "S1": "4 Co at 2.30 Å and 2 Ba at 3.51 Å", "S2": "2 Co at 2.23 Å (75° apart) and 4 Ba (1 at 3.35, 2 at 3.36 and 1 at 3.87 Å)"}, "shortest_distances_of_other_pairs_Å": {"Ba–Co": 3.91}, "lowest_mixture_of_other_formulas": [{"formula": "CoS", "space_group": "F-43m", "share_of_atoms": 0.667, "formation_energy_eV_per_atom": -0.51, "structure_is_from": "our own calculations"}, {"formula": "BaS", "space_group": "Fm-3m", "share_of_atoms": 0.333, "formation_energy_eV_per_atom": -2.428, "structure_is_from": "the Materials Project"}], "energy_above_that_mixture_meV_per_atom": 55}, "structure": {"cell": {"a": 8.892, "b": 11.063, "c": 5.395}, "sites": [["Ba", "4c", 0, 0.1873, 0.25], ["Co", "8e", 0.3411, 0, 0], ["S", "4c", 0, 0.6096, 0.25], ["S", "8g", 0.209, 0.8803, 0.25]], "relaxed_in": "r²SCAN", "before_relaxation": {"source": "a calculated one from the Alexandria database", "space_group": "Cmcm", "cell": {"a": 8.692, "b": 10.804, "c": 5.246}, "sites": [["Ba", "4c", 0, 0.18, 0.25], ["Co", "8e", 0.3501, 0, 0], ["S", "4c", 0, 0.6058, 0.25], ["S", "8g", 0.209, 0.8825, 0.25]]}}, "notes_on_the_results": {"notes": ["Through its 10 S, Ba shares faces with 4 Ba, edges with 4 Ba and 8 Co, and corners with 4 Ba and 8 Co. Through its 4 S, Co shares edges with 4 Ba and 3 Co, and corners with 4 Ba and 2 Co (Co–S–Co 116°).", "The magnetic order is undecided, since the runs disagree on how the lowest states rank.", "In its magnetic order, a distortion strains the crystal by up to 0.3% and shifts atoms by up to 0.05 Å, which is averaged out in the structure that is given."]}, "run_times": {"relaxation_and_ground_state": ["The learned potential PET-OMat, first guess at the structure, which DFT may not use (12 atoms): 13 s on 4 vCPUs (AMD EPYC).", "r²SCAN single point, 6 runs (12 atoms): from 13 s (120 k-points, light settings) to 38 s (120 k-points, spin-polarised, light settings) on 4 vCPUs (AMD EPYC), summing to 2.6 min.", "r²SCAN single point, 23 runs (spin-polarised): from 11 s (12 atoms, 120 k-points, light settings) to 42 s (24 atoms, 64 k-points, light settings) on 16 vCPUs (AMD EPYC), summing to 7.9 min.", "r²SCAN relaxation, 7 runs: from 18 s (12 atoms, 180 k-points, 10 steps) to 52 s (24 atoms, 105 k-points, spin-polarised, 7 steps) on 16 vCPUs (AMD EPYC), summing to 4.7 min.", "r²SCAN single point with band energies, 3 runs (24 atoms, 80 k-points, spin-polarised): from 16 s (bands at 8 k-points) to 71 s (bands at 92 k-points) on 16 vCPUs (AMD EPYC), summing to 1.9 min.", "Together these used 4.1 vCPU-hours."]}}